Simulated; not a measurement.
{"formula": "BaBi2Se4", "space_group": "Cmcm", "property": "point defect", "of": {"defect": "Se vacancy", "site": ["Se", "4c", 0, 0.4427, 0.25]}, "method": {"name": "r²SCAN+rVV10 supercell at one k-point, searched from several starting structures in PBEsol, corrected for its size, and set against HSE06's band edges", "program": "VASP 6.6.1, with our DFT code for the band edges and the permittivity, and pydefect 0.10.1 for the correction", "known_error": "Seven anion vacancies' levels were 0.6 eV from measured ones on average; formation energies were 0.5 eV off for Schottky and Frenkel pairs, nearly all in halides, and a like calculation of neutral oxygen vacancies was 0.8 eV off."}, "notes": ["The remaining notes are on the crystal's structure and ground state.", "The ground state's two gaps alone don't show whether spin–orbit coupling has inverted the bands.", "Without spin–orbit coupling, the gap in r²SCAN+rVV10 of a compound of Pb, Bi or Po can be far wider than the real one, as it is in PbTe and Bi₂Te₃.", "With spin–orbit coupling a gap in r²SCAN+rVV10 is usually too narrow, unless the bands are inverted, so it needn't be nearer the real one than the gap without."], "caution": "Some of these results are doubtful; see the notes after them.", "structure": {"cell": {"a": 4.261, "b": 13.914, "c": 14.407}, "sites": [["Ba", "4c", 0, 0.1114, 0.25], ["Bi", "8f", 0, 0.3655, 0.0689], ["Se", "4a", 0, 0, 0], ["Se", "4c", 0, 0.4427, 0.25], ["Se", "8f", 0, 0.2687, 0.6146]], "relaxed_in": "r²SCAN+rVV10", "starting_structure": "a calculated one from the Alexandria database"}, "values": {"stable_charges": null, "transition_levels": null, "formation_energy_with_fermi_level_at_valence_band_top_eV": null, "formation_energy_with_fermi_level_in_mid_gap_eV": null}, "ground_state": {"method": "r²SCAN+rVV10", "program": "our DFT code", "energy_above_hull_meV_per_atom": 39, "magnetic_order": "none"}, "notes_on_the_results": {"notes": ["By its imaginary polar vibration the perfect crystal would distort at 0 K, and these numbers are for the undistorted form.", "Charges from +2 to 0 were calculated, in a supercell of 70 atoms whose images lie 12.7 Å apart. There, at one mean-value k-point, away from Γ, VASP relaxed eight defect structures with PBEsol, and then, with r²SCAN+rVV10, the best at each charge that the defect held. A relaxation stops, often at its first step in the second functional, once it is predicted to gain under 4 meV more in the first or 8 meV in the second, and that gain is counted. One that runs out of steps may have up to 50 meV left. The size correction (after Kumagai and Oba) uses a static permittivity taken as 38 to over 200 by axis. In our DFT code's perturbation theory with r²SCAN a polar vibration is imaginary, at 21i cm⁻¹, so the crystal has no static permittivity of its own, and that vibration is taken as real and very soft. Of three sites it is on the one that is lowest at a charge of +2, by 0.51 and 0.53 eV in PBEsol. Its other charges were started only there, and on another site its levels may differ.", "The band edges are HSE06's, by our DFT code, 1.1 eV apart. Aligned by the mean electrostatic potential, HSE06's valence-band top lies 0.17 eV below r²SCAN+rVV10's, and its conduction-band bottom 0.06 eV above r²SCAN+rVV10's, whose gap is 0.87 eV with the supercell's settings. These values leave out spin–orbit coupling, which narrows the ground state's gap by 0.65 eV. Unless it is said below, a deep level stays put while those edges move, so its depth changes by that edge's shift.", "The defect's levels aren't settled, since the perfect crystal itself gains by the distortion that the defect sets off.", "What follows is what came out all the same, and none of it is settled. Started from the distortion around one of the defect's states, the perfect supercell falls by 0.12 eV in PBEsol, and each state's energy may hold a gain of that kind. As the Fermi level rises through the gap, the defect's charge goes from +2 to +1, then 0. (+2/+1) is shallow: no deeper state of its electron was found, and a hydrogen-like model with a calculated band mass of 0.22 free-electron masses binds it by under 0.01 eV. (+1/0) is shallow: no deeper state of its electron was found, and a hydrogen-like model with a calculated band mass of 0.22 free-electron masses binds it by under 0.01 eV.", "At a charge of +2, its 2 nearest Bi (at first 2.82 Å away) move about 0.3 Å outwards, and its 2 nearest Ba (at first 3.17 Å away) move about 0.15 Å outwards.", "At a charge of 0 it can rearrange, but the best such structure that was found misses being stable by 0.34 eV where it comes nearest: its 2 nearest Bi (at first 2.82 Å away) move about 0.65 Å inwards, and its 2 nearest Ba (at first 3.17 Å away) move about 0.05 Å outwards.", "Formation energy, not settled: 0.29 eV with the Fermi level in mid-gap (−0.81 eV at the valence-band top and 1.40 eV at the conduction-band bottom), under the conditions of growth that favour the defect most, with a chemical potential, counted from the element at 0 K, of −0.73 eV for Se, in equilibrium with elemental Bi and solid Bi₂Se₃ from the Materials Project. Under the conditions that favour it least, it costs 0.64 eV more. Where the energy is below zero, the defect would form until it had moved the Fermi level. These energies put the crystal 29 meV per atom above its competing phases of other formulas, which is within the functional's error, so it is taken as level with them, which narrows the chemical potentials' range or fixes them.", "No run was made at a negative charge, since the search stops where PBEsol shows no level of the defect's own for more electrons, so such a state isn't ruled out.", "The remaining notes are on the crystal's structure and ground state.", "The crystal lies 39 meV per atom above another structure of this formula, one built by analogy with a form of BaBi₂S₄, in space group P-6."]}, "run_times": {"this_property": ["Our DFT code, r²SCAN single point, 2 runs (14 atoms): 14 s (96 k-points) and 28 s (24 k-points) on 4 vCPUs (AMD EPYC).", "Our DFT code, r²SCAN single point with band energies, 2 runs (14 atoms, 80 k-points): 25 s (bands at 11 k-points) and 83 s (bands at 84 k-points) on 4 vCPUs (Intel Xeon).", "Our DFT code, HSE06 single point with band energies (14 atoms, 40 k-points, bands at 2 k-points): 2.4 min on 32 vCPUs (Intel Xeon).", "Our DFT code, r²SCAN single point with band energies (14 atoms, 54 k-points, bands at 4 k-points): 28 s on 4 vCPUs (Intel Xeon).", "Our DFT code, r²SCAN DFPT Γ-point phonons, permittivity and Born charges with their ground state (14 atoms, 80 k-points, 540-point k-mesh for the density and further k-points of its own for the field's response): 3.7 min on 16 vCPUs (AMD EPYC).", "Our DFT code, r²SCAN DFPT Γ-point phonons with their ground state (14 atoms, 240 k-points): 9.4 min on 16 vCPUs (Intel Xeon).", "pydefect, finite-size charge corrections, 8 runs: 2 s each on 4 vCPUs, summing to 16 s.", "Its runs, timed or not, include those on the perfect crystal, and any on an element, but not those behind its hull of competing phases."]}}